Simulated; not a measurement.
{"formula": "C5H12ClN3O2", "space_group": "P2_1", "property": "band gap", "method": {"name": "HSE06, without phonons or spin–orbit coupling, but for the values that name the coupling", "program": "dft", "known_error": "In our tests on crystals of molecules or rare-gas atoms, HSE06's gap was 2 to 4.6 eV narrower than our G₀W₀'s and 3.8 narrower than one measured band gap, though 0.3 above one edge of absorption."}, "notes": ["Coordinates of k are in the reciprocal axes of the conventional cell."], "values": {"band_gap_eV": 6.08, "gap_type": "indirect", "valence_top_at": "zone-boundary point k = (0, 0.5, 0.5)", "conduction_bottom_at": "zone-boundary point k = (0, 0, 0.5)", "least_direct_gap_eV": 6.14, "least_direct_gap_at": "Γ", "band_gap_with_spin_orbit_eV": 6.08}, "structure": {"cell": {"a": 7.664, "b": 4.85, "c": 10.473, "beta": 96.72}, "sites": [["C", "2a", 0.0612, 0, 0.2958], ["C", "2a", 0.0867, 0.3429, 0.6518], ["C", "2a", 0.1008, 0.8785, 0.1681], ["C", "2a", 0.2432, 0.0392, 0.1109], ["C", "2a", 0.2809, 0.931, 0.9815], ["H", "2a", -0.0207, 0.8853, 0.1025], ["H", "2a", 0.0271, 0.218, 0.2857], ["H", "2a", 0.1396, 0.6629, 0.1824], ["H", "2a", 0.18, 1.0104, 0.4863], ["H", "2a", 0.2112, 0.2588, 0.1026], ["H", "2a", 0.2535, 0.6731, 0.6797], ["H", "2a", 0.282, 0.794, 0.3919], ["H", "2a", 0.308, 0.1358, 0.3809], ["H", "2a", 0.343, 0.3739, 0.6226], ["H", "2a", 0.3686, 0.0278, 0.1732], ["H", "2a", 0.3918, 0.0565, 0.8232], ["H", "2a", 0.3468, 0.3209, 0.9286], ["O", "2a", 0.0614, 0.1016, 0.6137], ["O", "2a", 0.2587, 0.6859, 0.9506], ["N", "2a", 0.2177, 0.9817, 0.3949], ["N", "2a", 0.2369, 0.4766, 0.6486], ["N", "2a", 0.3451, 0.1175, 0.9056], ["Cl", "2a", 0.4705, 0.4783, 0.3577]], "relaxed_in": "r²SCAN+rVV10", "starting_structure": "a measured one from the Crystallography Open Database"}, "ground_state": {"method": "r²SCAN+rVV10", "program": "dft", "energy_above_hull_meV_per_atom": 89, "band_gap_eV": 4.8, "magnetic_order": "none"}, "notes_on_the_results": {"notes": ["Spin–orbit coupling doesn't change the gap in r²SCAN on this structure, and so is taken not to change HSE06's.", "The remaining notes are on the crystal's structure and ground state.", "Its volume ends 5% smaller than in the measured structure from which it began. The calculation leaves out thermal and zero-point expansion."]}, "run_times": {"this_property": ["HSE06 single point with band energies (46 atoms, 18 k-points, bands at 7 k-points): 29 s on 16 vCPUs (AMD EPYC).", "r²SCAN single point (46 atoms, 24 k-points): 15 s on 4 vCPUs (AMD EPYC).", "r²SCAN single point (46 atoms, 96 k-points): 28 s on 16 vCPUs (Intel Xeon).", "r²SCAN single point with band energies, 3 runs (46 atoms, 24 k-points): from 7 s (bands at 10 k-points) to 22 s (bands at 70 k-points) on 16 vCPUs (AMD EPYC), summing to 45 s.", "r²SCAN+SOC single point with band energies (46 atoms, 24 k-points, with a search for the band edges over many further k-points): 90 s on 16 vCPUs (AMD EPYC).", "Together these used 52 vCPU-minutes.", "Of these, the runs added for a study of the band edges with spin–orbit coupling (methods run: r²SCAN, r²SCAN+SOC) used 44 vCPU-minutes.", "A calculation may also rest on runs that weren't added for it."]}}